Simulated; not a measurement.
{"formula": "ErRh3B2", "space_group": "P6/mmm", "property": "relaxed structure and formation energy", "method": {"name": "r²SCAN", "program": "our DFT code", "known_error": "On compounds of trivalent lanthanides with 4f in the core in our tests, it missed measured volumes by 1.5% and five formation enthalpies by 0.1 eV per atom on average. Its competing phases and elements may have used one too. Put on one zero, their energies agreed within 0.13 meV per atom in nine of ten, but about one magnetic run in fifty ended in another state."}, "notes": ["A learned potential took the relaxation's first steps, and DFT finished it. No distortion of lower symmetry was looked for, except any that an order of spins or orbitals brings, so the crystal may be unstable against one.", "The hull is built from a list of measured and predicted phases of these elements, in the same method. Most of those were relaxed by a learned potential and then loosely by DFT, which in a few left the potential's cell as it was.", "The states at the Fermi level are averaged over about 0.1 eV.", "The formation energy is relative to hcp Er (taken without spin, though weak 5d moments would lower it by about 20 meV per atom), fcc Rh and α-rhombohedral B.", "Our list of phases has no other structure of this formula, so none was compared.", "Er is calculated as trivalent, with its 4f electrons held in the core, so their moment and levels are left out. Its PAW file is pslibrary's, regenerated with an added f projector that was set by agreement with VASP.", "Holding 4f in the core leaves false steps in formation energy from one lanthanide to the next. The energy above the hull mostly cancels these steps. A frozen 4f shell overstates the lanthanides' contraction. In our r²SCAN tests against measured cells, insulators' volumes were typically 2% too large with Pr or Nd and 1 to 2% too small with Dy to Tm, against 0.5% too large with Y, La or Lu."], "values": {"formation_energy_eV_per_atom": -0.793, "energy_above_hull_meV_per_atom": 0, "band_gap_eV": 0.0, "states_at_fermi_level_per_eV_per_atom": 0.36, "unenhanced_sommerfeld_coefficient_mJ_per_K2_per_mol_of_atoms": 0.85, "density_g_per_cm3": 10.65, "volume_Å3_per_atom": 12.94, "magnetic_order_without_4f_moments": "none", "dimensions_of_bonding": 3, "is_polar": false, "nearest_neighbours_Å": {"Rh–B": 2.2, "Er–B": 3.1}, "neighbours": {"Er": "6 B at 3.10 Å, 12 Rh at 3.10 Å and 2 Er at 3.11 Å", "Rh": "4 B at 2.20 Å, 6 Rh (4 at 2.68 and 2 at 3.11 Å) and 4 Er at 3.10 Å", "B": "6 Rh at 2.20 Å and 3 Er at 3.10 Å"}, "lowest_mixture_of_other_formulas": [{"formula": "ErRh3B", "space_group": "Pm-3m", "share_of_atoms": 0.49, "formation_energy_eV_per_atom": -0.884, "structure_is_from": "the Materials Project"}, {"formula": "Er2Rh9B6", "space_group": "P6/mmm", "share_of_atoms": 0.333, "formation_energy_eV_per_atom": -0.705, "structure_is_from": "the Materials Project"}, {"formula": "ErRhB4", "space_group": "Pbam", "share_of_atoms": 0.176, "formation_energy_eV_per_atom": -0.7, "structure_is_from": "the Materials Project"}], "energy_above_that_mixture_meV_per_atom": -1}, "measured": ["Measured at an unlisted temperature, in space group Cmmm: a = 5.358 Å, b = 9.250 Å and c = 3.097 Å (JJAP Series 10, 146, 1994; COD 1510670). The relaxed volume is 1.1% larger. The relaxed crystal is more symmetric than the measured one: its cell's shape differs by strains of up to 0.2%, and its atoms are displaced by up to 0.03 Å.", "Measured on ErB2Rh3 (C2/m): volume 12.85 Å³/atom (diffraction)."], "structure": {"cell": {"a": 5.364, "c": 3.114}, "sites": [["Er", "1a", 0, 0, 0], ["Rh", "3g", 0.5, 0, 0.5], ["B", "2c", "1/3", "2/3", 0]], "relaxed_in": "r²SCAN", "before_relaxation": {"source": "a measured one from the Crystallography Open Database", "space_group": "Cmmm", "cell": {"a": 5.358, "b": 9.25, "c": 3.097}, "sites": [["Er", "2a", 0, 0, 0], ["Rh", "2c", 0.5, 0, 0.5], ["Rh", "4f", 0.25, 0.25, 0.5], ["B", "4i", 0, 0.336, 0]]}}, "notes_on_the_results": {"notes": ["The crystal's relaxation began in space group Cmmm with 6 atoms in the primitive cell, and ended within 0.03 Å of the higher symmetry of space group P6/mmm.", "The relaxed crystal is itself among the listed phases, one from the Materials Project, and the Materials Project or the COD lists a sample in its space group.", "No lower state came from starting with parallel spins."]}, "run_times": {"relaxation_and_ground_state": ["Our DFT code, r²SCAN single point, 4 runs (6 atoms): from 6 s (420 k-points, light settings) to 10 s (420 k-points, spin-polarised, light settings) on 4 vCPUs (AMD EPYC), summing to 33 s.", "Our DFT code, r²SCAN relaxation (6 atoms, 480 k-points, 6 steps): 14 s on 4 vCPUs (AMD EPYC).", "Our DFT code, r²SCAN relaxation (6 atoms, 1,152 k-points, 6 steps): 12 s on 16 vCPUs (AMD EPYC).", "Our DFT code, r²SCAN single point with band energies (6 atoms, 540 k-points, bands at 448 k-points): 12 s on 16 vCPUs (AMD EPYC).", "Together these used 9.5 vCPU-minutes."]}}